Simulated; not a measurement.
{"formula": "Rb6SnF12", "space_group": "R-3", "property": "Bader charges", "method": {"name": "r²SCAN, with Bader's analysis of the density", "program": "our DFT code", "known_error": "In our tests on over 100 crystals, our DFT code's and VASP's mean charges of an element differed by 0.01 e in the median, and by about 0.3 e at most, in perchlorates, where our DFT code's match a calculation with all the electrons."}, "notes": ["Sites are numbered by element in the order of the structure's list, and are given only where an element's atoms differ by 0.05 e or more.", "A Bader charge is not an oxidation state: in a salt it's usually smaller, and in an alloy it also counts how the atoms share the space.", "Our own script averages the atoms' charges, and gives any maximum of the density on a bond between two like atoms of a non-metal or metalloid to those atoms.", "Electrons between the atoms, as in an electride, count as an atom's unless the density has a maximum there.", "The values leave out spin–orbit coupling.", "The remaining notes are on the crystal's structure and ground state.", "r²SCAN can give a metal moments that are too large, or that the real one lacks, and can choose the wrong order."], "caution": "The crystal's structure or ground state is in some doubt; see the notes after the results.", "values": {"mean_charges_e": {"Rb": 0.91, "Sn": 2.82, "F": -0.69}, "charges_of_unlike_sites_e": {"F1": -0.78, "F2": -0.6}, "mean_basin_volumes_Å3": {"Rb": 26.4, "Sn": 9.4, "F": 17.8}}, "structure": {"cell": {"a": 11.566, "c": 10.852}, "sites": [["Rb", "18f", 0.0689, 0.4791, 0.3191], ["Sn", "3a", 0, 0, 0], ["F", "18f", 0.0416, 0.1584, 0.8984], ["F", "18f", 0.0761, 0.2568, 0.3955]], "relaxed_in": "r²SCAN", "starting_structure": "a calculated one from the Alexandria database"}, "ground_state": {"method": "r²SCAN", "program": "our DFT code", "energy_above_hull_meV_per_atom": 69, "magnetic_order": "ferromagnetic", "kind_of_order_is_decided_in_this_method": false}, "notes_on_the_results": {"notes": ["The basins leave out 9% of the cell, where the density is under 0.001 electrons per bohr³.", "The remaining notes are on the crystal's structure and ground state.", "The magnetic order is undecided, since the lowest states are too close to rank with confidence.", "The ground state's Fermi level lies less than 0.1 eV above a gap of about 1.1 eV, with 1 electron between them for every 19 atoms, and less than 0.1 eV below a gap of about 4.6 eV, with 2 holes between them for every 19 atoms. The crystal's carriers and moments are those of holes in its anions' p bands. A functional without exact exchange spreads such holes too far, and so can a hybrid on the same symmetric structure. A real crystal would probably trap them, on single anions or in bonds between two, and not be a magnetic metal."]}, "run_times": {"this_property": ["Our DFT code, r²SCAN single point with Bader charges (19 atoms, 250 k-points, spin-polarised): 72 s on 16 vCPUs (Intel Xeon)."]}}